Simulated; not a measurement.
{"formula": "Y3O3S", "space_group": "R-3", "property": "Seebeck coefficient against doping and temperature", "of": {"carriers": "holes"}, "method": {"name": "Boltzmann equation at a constant relaxation time, on HSE06's bands with spin–orbit coupling, as our own script fitted them to its levels and r²SCAN's", "program": "The DFT code and BoltzTraP2 26.3.1", "known_error": "In our tests on 16 doped crystals with gaps under 1 eV in r²SCAN, it missed 66 measured coefficients by 20 μV/K in the median, and nine in ten by under 70."}, "notes": ["BoltzTraP2 interpolated the bands from 222 k-points that symmetry leaves distinct, and misses further points near the edges by about 1 meV.", "Each mass is that of one parabolic band with as many holes and the same conductivity or Seebeck coefficient.", "The values without an axis are for grains of all orientations side by side.", "While one sign of carrier conducts, the coefficient depends on how the relaxation time changes with energy, and not on its length. The second set of values has scattering in proportion to the density of states, which in doped crystals missed measurements by more, nearly always falling short, and sometimes had the wrong sign.", "Doping only moves the Fermi level in the static crystal's bands, which is crude at 10²¹ per cm³. Phonon drag and polarons are left out, and whether the crystal can be so doped or so heated isn't calculated."], "caution": "Some of these results are doubtful; see the notes after them.", "values": {"net_doping_per_cm3": [1e+18, 1e+19, 1e+20, 1e+21], "seebeck_coefficient_microvolt_per_K": {"300 K": [763, 564, 366, 167], "600 K": [798, 599, 400, 198], "900 K": [750, 610, 411, 207]}, "seebeck_coefficient_with_scattering_by_density_of_states_microvolt_per_K": {"300 K": [793, 595, 399, 220], "600 K": [863, 665, 467, 266], "900 K": [509, 670, 476, 271]}, "seebeck_coefficient_by_axis_microvolt_per_K": {"a": {"300 K": [763, 565, 366, 168], "600 K": [799, 600, 402, 199], "900 K": [754, 611, 412, 208]}, "c": {"300 K": [760, 562, 363, 162], "600 K": [790, 592, 393, 189], "900 K": [726, 604, 406, 202]}}, "conductivity_over_relaxation_time_1e18_per_ohm_m_s": {"300 K": [0.0079, 0.079, 0.78, 7.3], "600 K": [0.0067, 0.067, 0.67, 6.4], "900 K": [0.0064, 0.061, 0.61, 5.9]}, "conductivity_over_relaxation_time_by_axis_1e18_per_ohm_m_s": {"a": {"300 K": [0.01, 0.1, 0.99, 9.2], "600 K": [0.0085, 0.085, 0.85, 8.2], "900 K": [0.0081, 0.078, 0.78, 7.6]}, "c": {"300 K": [0.0038, 0.038, 0.37, 3.5], "600 K": [0.0031, 0.031, 0.3, 2.9], "900 K": [0.0028, 0.027, 0.27, 2.6]}}, "undoped_seebeck_coefficient_microvolt_per_K": {"900 K": -600}, "undoped_seebeck_coefficient_with_scattering_by_density_of_states_microvolt_per_K": {"900 K": -744}, "undoped_seebeck_coefficient_by_axis_microvolt_per_K": {"a": {"900 K": -588}, "c": {"900 K": -649}}, "undoped_conductivity_over_relaxation_time_1e18_per_ohm_m_s": {"900 K": 0.0032}, "undoped_conductivity_over_relaxation_time_by_axis_1e18_per_ohm_m_s": {"a": {"900 K": 0.0039}, "c": {"900 K": 0.0018}}, "undoped_carriers_of_each_sign_per_cm3": {"900 K": 7.2e+16}, "fermi_level_below_the_valence_band_top_eV": {"300 K": [-0.18, -0.12, -0.06, 0.01], "600 K": [-0.39, -0.27, -0.15, -0.02], "900 K": [-0.61, -0.44, -0.26, -0.06]}, "conductivity_mass_in_electron_masses": {"300 K": [3.6, 3.6, 3.6, 3.9], "600 K": [4.2, 4.2, 4.2, 4.4], "900 K": [4.6, 4.6, 4.6, 4.8]}, "seebeck_mass_in_electron_masses": {"300 K": [8.1, 8.1, 8.0, 7.1], "600 K": [5.3, 5.3, 5.2, 4.7], "900 K": [3.8, 3.8, 3.8, 3.4]}, "highest_power_factor_over_relaxation_time_1e10_W_per_m_K2_s": {"300 K": 21, "600 K": 25, "900 K": 26}, "doping_at_that_power_factor_per_cm3": {"300 K": 8e+20, "600 K": 1e+21, "900 K": 1e+21}, "seebeck_coefficient_at_that_power_factor_microvolt_per_K": {"300 K": 187, "600 K": 198, "900 K": 207}, "gap_of_these_bands_eV": 1.39}, "structure": {"cell": {"a": 6.538, "c": 19.648}, "sites": [["Y", "18f", -0.0003, 0.3337, 0.427], ["O", "18f", 0.0009, 0.6695, 0.1228], ["S", "6c", 0, 0, 0.3332]], "relaxed_in": "r²SCAN", "starting_structure": "a calculated one from the Alexandria database"}, "ground_state": {"method": "r²SCAN", "program": "dft", "energy_above_hull_meV_per_atom": 28, "magnetic_order": "none"}, "notes_on_the_results": {"notes": ["The bands are r²SCAN's, corrected by a fit to HSE06's own levels at 35 k-points. Near the edges the fit misses a point that is left out of it by about 6 meV, on average.", "The bands have a gap of 1.39 eV, against a gap of 0.94 eV in r²SCAN with spin–orbit coupling.", "Within 0.3 eV of their top, the valence bands have maxima at the zone-boundary point k = (0.5, 0, 0.5) (3 valleys). Here k is in the reciprocal axes of the conventional cell. Valleys with a barrier of under 15 meV between them count as one.", "The undoped crystal's own electrons and holes change the coefficient by 10 μV/K or more up to 10¹⁸ per cm³ at 900 K, and the second set's often at heavier doping and lower temperature too. Those values hang on the gap, and on giving electrons and holes the same relaxation time.", "The undoped values hang on the gap, and the coefficient above all on the assumption that electrons and holes have the same relaxation time. At 900 K they hold only for a perfect crystal, since a real one's defects can outnumber so few carriers. At 900 K the coefficient can be tens of μV/K off, since the sums count no state over 18 kT from the Fermi level. At 300 and 600 K the gap is too wide for the sums to give them.", "The highest power factor is sought among the dopings of 10¹⁷ to 10²¹ per cm³ that give the coefficient the carriers' own sign, and leave the Fermi level within 0.5 eV of the gap. At 600 and 900 K it is still rising at one of those limits.", "The remaining notes are on the crystal's structure and ground state.", "At its size, the gap in r²SCAN is typically 20 to 40% too narrow, by our tests, and can be under half the real one."]}, "run_times": {"this_property": ["r²SCAN+SOC single point with band energies, 6 runs (14 atoms, 98 k-points): from 6 s (bands at 3 k-points) to 55 s (bands at 105 k-points) on 16 vCPUs, summing to 1.8 min.", "Gaussian-process model of a hybrid's correction to the bands, 3 runs: 1 s each on 4 vCPUs (Intel Xeon), summing to 3 s.", "HSE06+SOC single point with band energies, 2 runs (14 atoms, 16 k-points, light settings): 68 s (bands at 13 k-points) and 93 s (bands at 18 k-points) on 16 vCPUs (AMD EPYC).", "BoltzTraP2, band interpolation and Boltzmann transport (14 atoms, 5 bands, 222 irreducible k-points): 4 s on 4 vCPUs (Intel Xeon).", "BoltzTraP2, band interpolation and search for valleys (14 atoms, 5 bands, 222 irreducible k-points): 2 s on 4 vCPUs (Intel Xeon).", "Together these used 72 vCPU-minutes."]}}